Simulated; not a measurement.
{"formula": "Sr2P2Se6", "space_group": "P2_1/c", "property": "pair of antisites", "of": {"defect": "P and Se on each other's sites", "charge": 0}, "method": {"name": "r²SCAN+rVV10 supercell, relaxed in a fixed cell", "program": "dft", "known_error": "It wasn't checked against measurement; in our tests larger cells changed it by up to 0.52 eV, and may change it by more where the two atoms aren't neighbours or leave their sites."}, "notes": ["Two nearby atoms of unlike elements, from among P and Se, were exchanged in a supercell of 60 atoms that repeats every 10.5 Å, and all atoms were relaxed in the fixed cell.", "Only the neutral defect was calculated, though in a crystal with a gap a charged one may cost less.", "An element's sites are numbered in the order in which the structure lists them.", "The remaining notes are on the crystal's structure and ground state.", "The gap in r²SCAN+rVV10 is typically 20 to 30% too narrow, by our tests."], "values": {"energy_to_exchange_two_nearby_atoms_eV": 3.62}, "structure": {"cell": {"a": 6.984, "b": 7.794, "c": 11.883, "beta": 124.42}, "sites": [["Sr", "4e", 0.213, 0.1084, 0.2511], ["P", "4e", 0.1227, 0.6064, 0.0636], ["Se", "4e", 0.109, 0.1965, 0.9461], ["Se", "4e", 0.28, 0.6996, 0.959], ["Se", "4e", 0.3676, 0.0018, 0.7655]], "relaxed_in": "r²SCAN+rVV10", "starting_structure": "a measured one from the Crystallography Open Database"}, "ground_state": {"method": "r²SCAN+rVV10", "program": "dft", "energy_above_hull_meV_per_atom": 0, "magnetic_order": "none"}, "notes_on_the_results": {"notes": ["The cheapest pair is P–Se1 (2.19 Å), whose exchange takes 3.62 eV.", "The mean distance to the atoms that were nearest to each site goes from 2.20 to 2.35 Å with Se on P's site (2 P and 2 Se, which end at 2.13 to 2.47 Å) and from 2.19 to 2.13 Å with P on Se1's site (1 Se).", "The crystal's gap in r²SCAN+rVV10 is 2.57 eV, and the swap leaves 2.0 empty states in it, about 1.8 eV above the valence band. Its filled levels lie up to about 0.2 eV above the valence band.", "A learned potential (PET-OMat) gave DFT its first guesses, and found no other low minimum by pushing the atoms around this pair, leaving aside any in which it goes back. Also relaxed: P–Se3 (2.18 Å), 0.01 eV higher; P–Se2 (2.20 Å), 0.02 eV higher. The relaxation kept any symmetry that the pair has, which may be all that stops its atoms from going back."]}, "run_times": {"this_property": ["The learned potential PET-OMat, relaxations of a supercell with an antisite pair (60 atoms, 3 defect positions): 31 s on 16 vCPUs (AMD EPYC).", "r²SCAN+rVV10 relaxation in a fixed cell, 4 runs (60 atoms, 4 k-points): from 31 s (5 steps) to 38 s (6 steps) on 16 vCPUs (AMD EPYC), summing to 2.4 min.", "r²SCAN+rVV10 single point, 10 runs: from 12 s (20 atoms, 36 k-points) to 47 s (60 atoms, 12 k-points) on 16 vCPUs (AMD EPYC), summing to 6.4 min.", "r²SCAN+rVV10 single point (20 atoms, 12 k-points): 15 s on 4 vCPUs (AMD EPYC).", "Together these used 2.5 vCPU-hours.", "Its runs, timed or not, include those on the perfect crystal."]}}